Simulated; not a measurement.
{"formula": "MgWO4", "space_group": "P2/c", "property": "Seebeck coefficient against doping and temperature", "of": {"carriers": "holes"}, "method": {"name": "Boltzmann equation at a constant relaxation time, on r²SCAN's bands with spin–orbit coupling", "program": "The DFT code and BoltzTraP2 26.3.1", "known_error": "In our only tests with gaps over 1 eV in r²SCAN, on three oxides and TiCoSb, whose gaps reach 2.2 eV, it fell short of all 14 measured coefficients, typically by a third."}, "notes": ["BoltzTraP2 interpolated the bands from 244 k-points that symmetry leaves distinct, and misses further points near the edges by about 1 meV.", "Each mass is that of one parabolic band with as many holes and the same conductivity or Seebeck coefficient.", "The values without an axis are for grains of all orientations side by side. In so low a symmetry the axes are the conductivity's principal ones, which are found anew at each doping and temperature.", "While one sign of carrier conducts, the coefficient depends on how the relaxation time changes with energy, and not on its length. The second set of values has scattering in proportion to the density of states, which in doped crystals missed measurements by more, nearly always falling short, and sometimes had the wrong sign.", "Doping only moves the Fermi level in the static crystal's bands, which is crude at 10²¹ per cm³. Phonon drag and polarons are left out, and whether the crystal can be so doped or so heated isn't calculated.", "The remaining notes are on the crystal's structure and ground state.", "A crystal with this formula and space group has been made, but this one began from another, predicted structure, and needn't have the same arrangement of atoms.", "In a wide-gap oxide of Ti, V, Nb, Ta, Mo or W, the gap in r²SCAN is typically 0 to 15% below the measured edge of absorption, by our tests."], "caution": "Some of these results are doubtful; see the notes after them.", "structure": {"cell": {"a": 5.428, "b": 5.452, "c": 5.526, "beta": 116.69}, "sites": [["Mg", "2e", 0, 0.1315, 0.25], ["W", "2f", 0.5, 0.6497, 0.25], ["O", "4g", 0.222, 0.1359, 0.6739], ["O", "4g", 0.3104, 0.3854, 0.349]], "relaxed_in": "r²SCAN", "starting_structure": "a calculated one from the Alexandria database"}, "values": {"net_doping_per_cm3": [1e+18, 1e+19, 1e+20, 1e+21], "seebeck_coefficient_microvolt_per_K": {"300 K": [619, 422, 235, 113], "600 K": [755, 557, 363, 191], "900 K": [824, 625, 428, 240]}, "seebeck_coefficient_with_scattering_by_density_of_states_microvolt_per_K": {"300 K": [542, 345, 157, 28], "600 K": [651, 453, 259, 96], "900 K": [725, 526, 330, 151]}, "seebeck_coefficient_by_axis_microvolt_per_K": {"best conducting": {"300 K": [625, 428, 242, 118], "600 K": [759, 561, 366, 190], "900 K": [823, 625, 428, 238]}, "second": {"300 K": [632, 435, 250, 130], "600 K": [778, 580, 384, 209], "900 K": [840, 641, 444, 253]}, "third": {"300 K": [594, 396, 205, 62], "600 K": [701, 503, 309, 142], "900 K": [780, 582, 386, 206]}}, "conductivity_over_relaxation_time_1e18_per_ohm_m_s": {"300 K": [0.011, 0.11, 1.0, 8.3], "600 K": [0.0084, 0.084, 0.82, 7.5], "900 K": [0.007, 0.07, 0.69, 6.5]}, "conductivity_over_relaxation_time_by_axis_1e18_per_ohm_m_s": {"best conducting": {"300 K": [0.013, 0.13, 1.3, 11], "600 K": [0.011, 0.11, 1.1, 9.9], "900 K": [0.0091, 0.091, 0.9, 8.5]}, "second": {"300 K": [0.01, 0.1, 1.0, 9.5], "600 K": [0.0095, 0.095, 0.95, 9.2], "900 K": [0.0087, 0.087, 0.87, 8.5]}, "third": {"300 K": [0.0084, 0.084, 0.78, 4.2], "600 K": [0.0047, 0.047, 0.45, 3.2], "900 K": [0.0031, 0.031, 0.3, 2.6]}}, "fermi_level_below_the_valence_band_top_eV": {"300 K": [-0.12, -0.06, 0.01, 0.11], "600 K": [-0.31, -0.19, -0.07, 0.07], "900 K": [-0.53, -0.36, -0.18, 0.02]}, "conductivity_mass_in_electron_masses": {"300 K": [2.7, 2.7, 2.8, 3.4], "600 K": [3.4, 3.4, 3.4, 3.8], "900 K": [4.0, 4.0, 4.1, 4.3]}, "seebeck_mass_in_electron_masses": {"300 K": [2.6, 2.7, 2.8, 4.2], "600 K": [3.8, 3.8, 3.9, 4.4], "900 K": [4.3, 4.3, 4.3, 4.5]}, "highest_power_factor_over_relaxation_time_1e10_W_per_m_K2_s": {"300 K": 11, "600 K": 27, "900 K": 38}, "doping_at_that_power_factor_per_cm3": {"300 K": 1e+21, "600 K": 1e+21, "900 K": 1e+21}, "seebeck_coefficient_at_that_power_factor_microvolt_per_K": {"300 K": 113, "600 K": 191, "900 K": 240}, "gap_of_these_bands_eV": 3.36}, "ground_state": {"method": "r²SCAN", "program": "dft", "energy_above_hull_meV_per_atom": 51, "magnetic_order": "none"}, "notes_on_the_results": {"notes": ["The bands have a gap of 3.36 eV, against a gap of 3.38 eV without spin–orbit coupling.", "Within 0.3 eV of their top, the valence bands have maxima at Γ (one valley) and at the zone-boundary point k = (0, 0, 0.5) (one valley, shared by 2 bands, 0.11 eV lower). Here k is in the reciprocal axes of the conventional cell. Valleys with a barrier of under 15 meV between them count as one.", "The highest power factor is sought among the dopings of 10¹⁷ to 10²¹ per cm³ that give the coefficient the carriers' own sign, and leave the Fermi level within 0.5 eV of the gap. At 300, 600 and 900 K it is still rising at one of those limits.", "The remaining notes are on the crystal's structure and ground state.", "The crystal lies 51 meV per atom above another structure of this formula, a measured one (COD 9013903) in space group P2/c too but 10% smaller in volume."]}, "run_times": {"this_property": ["r²SCAN+SOC single point with band energies, 3 runs (12 atoms, 72 k-points): from 8 s (bands at 5 k-points) to 27 s (bands at 193 k-points) on 16 vCPUs (AMD EPYC), summing to 53 s.", "BoltzTraP2, band interpolation and Boltzmann transport (12 atoms, 12 bands, 244 irreducible k-points): 8 s on 4 vCPUs (Intel Xeon).", "BoltzTraP2, band interpolation and search for valleys (12 atoms, 12 bands, 244 irreducible k-points): 3 s on 4 vCPUs (Intel Xeon).", "Together these used 15 vCPU-minutes."]}}